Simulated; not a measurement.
{"formula": "GaAl2Te3", "space_group": "C2/m", "property": "one free layer's structure and bands, and the energy to peel it off the crystal", "method": {"name": "r²SCAN+rVV10, with HSE06 for the gap that is marked so", "program": "dft", "known_error": "In our tests its exfoliation energies lay within the wide scatter of measurements for three crystals and 35% under the one measurement for a fourth, the gaps of 11 monolayers were on average a fifth narrower than tunnelling spectra give on a substrate (which itself narrows them), and the ionisation energies of three dichalcogenides were within 0.15 eV of the usual values on a substrate, so that with the narrow gaps their affinities came out 0.4 to 0.6 eV too large, while wide-gap BN's ionisation energy was 1.5 eV too small. Those tests were all without HSE06."}, "notes": ["Here k is in the reciprocal vectors of the layer's cell.", "The layer's other figures leave out spin–orbit coupling.", "The shortest contact between the crystal's layers is Te–Te.", "The layer was relaxed with about 14 Å of vacuum between its images, keeping its symmetry, and wasn't tested for distortions or unstable vibrations. Its cell is converged to about 0.3% by its stress, with any steps made between relaxations in fixed cells.", "The space group and the ground state are the bulk crystal's, as are the sizes of the errors in the later notes, though their warnings about the method hold for the layer too.", "The remaining notes are on the crystal's structure and ground state.", "The gap in r²SCAN+rVV10 is typically 20 to 30% too narrow, by our tests."], "caution": "Some of these results are doubtful; see the notes after them.", "values": {"exfoliation_energy_meV_per_Å2": 13.8, "exfoliation_energy_meV_per_atom": 56, "layer_band_gap_eV": 2.01, "layer_gap_is_direct": null, "layer_least_direct_gap_eV": 2.03, "layer_least_direct_gap_at": "k = (0, 0.5)", "layer_band_gap_hse06_eV": 2.4, "layer_band_gap_with_spin_orbit_eV": 1.95, "layer_ionisation_energy_eV": 5.19, "layer_electron_affinity_eV": 3.19, "layer_magnetic_order": "none", "layer_thickness_between_outermost_nuclei_Å": 5.49, "layer_strain_when_freed_percent": {"least": -0.6, "greatest": -0.2}, "layer_spacing_in_the_crystal_Å": 7.66, "shortest_contact_between_layers_Å": 4.05}, "structure": {"free_layer": {"layer_group_in_its_standard_setting": "c2/m11", "cell": {"a": 4.075, "b": 12.061, "gamma": 99.73}, "columns": ["element", "x", "y", "height_Å"], "atoms": [["Ga", 0.1877, 0.3754, -1.301], ["Ga", 0.8123, 0.6246, 1.301], ["Al", 0.8178, 0.6355, -1.169], ["Al", 0.5512, 0.1025, -0.363], ["Al", 0.4488, 0.8975, 0.363], ["Al", 0.1822, 0.3645, 1.169], ["Te", 0.7291, 0.4583, -2.744], ["Te", 0.0781, 0.1562, -1.968], ["Te", 0.3836, 0.7672, -1.862], ["Te", 0.6164, 0.2328, 1.862], ["Te", 0.9219, 0.8438, 1.968], ["Te", 0.2709, 0.5417, 2.744]], "relaxed_in": "r²SCAN+rVV10"}, "bulk_crystal": {"cell": {"a": 17.849, "b": 4.083, "c": 10.626, "beta": 105.17}, "sites": [["Ga", "4i", 0.2403, 0, 0.3103], ["Al", "4i", 0.1356, 0, 0.4232], ["Al", "4i", 0.4342, 0, 0.9159], ["Te", "4i", 0.1576, 0, 0.0587], ["Te", "4i", 0.1606, 0, 0.6785], ["Te", "4i", 0.4577, 0, 0.6734]], "relaxed_in": "r²SCAN+rVV10", "starting_structure": "a calculated one from the Open Quantum Materials Database"}}, "ground_state": {"method": "r²SCAN+rVV10", "program": "dft", "energy_above_hull_meV_per_atom": 0, "magnetic_order": "none"}, "notes_on_the_results": {"notes": ["The layer's gap comes out indirect, with its valence top at k = (0, 0.5) and its conduction bottom at a point near k = (0.3, 0.35), but by under 0.1 eV, too little for the method to settle.", "In HSE06, by the DFT code, at the same positions and without spin–orbit coupling, the layer's gap is 2.40 eV, direct or nearly so. The crystal's gap in HSE06 is 1.99 eV.", "In the DFT code's r²SCAN+rVV10, the layer's gap is 1.95 eV with spin–orbit coupling and 2.01 eV without."]}, "run_times": {"this_property": ["r²SCAN+rVV10 single point, 6 runs (12 atoms): from 16 s to 28 s (both of those: 48 k-points) on 4 vCPUs (AMD EPYC), summing to 1.9 min.", "r²SCAN+rVV10 single point, 7 runs (12 atoms, 48 k-points): 6 to 8 s each on 16 vCPUs (AMD EPYC), summing to 49 s.", "r²SCAN+rVV10 relaxation in a fixed cell, 4 runs (12 atoms, 12 k-points, cell with vacuum): from 10 s (5 steps) to 15 s (4 steps) on 16 vCPUs (AMD EPYC), summing to 49 s.", "r²SCAN+rVV10 single point with band energies, 4 runs (12 atoms, 12 k-points): from 13 s (bands at 36 k-points) to 33 s (bands at 37 k-points, cell with vacuum) on 16 vCPUs (AMD EPYC), summing to 79 s.", "HSE06 single point with band energies (12 atoms, 12 k-points, bands at 2 k-points, cell with vacuum): 31 s on 32 vCPUs (AMD EPYC).", "HSE06 single point with band energies (12 atoms, 36 k-points, bands at 6 k-points): 36 s on 16 vCPUs (AMD EPYC).", "r²SCAN+rVV10+SOC single point with band energies (12 atoms, 12 k-points, bands at 12 k-points, cell with vacuum): 22 s on 16 vCPUs (AMD EPYC).", "Together these used 87 vCPU-minutes."]}}